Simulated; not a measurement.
{"formula": "Ag3Sn2Ge3P6", "space_group": "I-43m", "property": "elastic stiffness", "method": {"name": "r²SCAN, from the stresses under strains of about 1% with the atoms relaxed, at 0 K", "program": "dft", "known_error": "In our tests of r²SCAN on semiconductors and insulators without moments, the bulk modulus was typically 6% from the measured one (167 crystals), and the shear modulus 4%, mostly too high (57)."}, "notes": ["The constants are the independent ones, in Voigt's notation.", "The first three moduli are a polycrystal's, as Hill's means of Reuss's and Voigt's bounds, and they give the sound speeds and the Debye temperature. The hydrostatic bulk modulus is a single crystal's, in the limit of zero pressure. The minimum conductivity is Cahill's estimate of what vibrations alone would carry in the same solid fully disordered, at high temperature, and isn't the crystal's.", "An elastically stable crystal can still have unstable vibrations.", "The values leave out spin–orbit coupling.", "The remaining notes are on the crystal's structure and ground state.", "The ground state's band edges weren't searched for again with spin–orbit coupling, so its gap with that may be too wide. The ground state's two gaps alone don't show whether spin–orbit coupling has inverted the bands."], "caution": "The crystal's structure or ground state is in some doubt; see the notes after the results.", "values": {"bulk_modulus_GPa": 70.1, "shear_modulus_GPa": 36.7, "young_modulus_GPa": 93.8, "poisson_ratio": 0.28, "elastically_stable": true, "elastic_constants_GPa": {"C11": 102, "C12": 54.2, "C44": 49.1}, "density_g_per_cm3": 5.47, "hydrostatic_bulk_modulus_GPa": 70.1, "bulk_modulus_bounds_GPa": [70.1, 70.1], "shear_modulus_bounds_GPa": [34.5, 39.0], "universal_anisotropy_index": 0.65, "bulk_over_shear_modulus": 1.91, "young_moduli_along_x_y_z_GPa": [64.1, 64.1, 64.1], "linear_compressibilities_along_x_y_z_per_TPa": [4.76, 4.76, 4.76], "longitudinal_sound_speed_km_per_s": 4.67, "transverse_sound_speed_km_per_s": 2.59, "mean_sound_speed_km_per_s": 2.89, "debye_temperature_K": 312, "minimum_lattice_thermal_conductivity_W_per_m_K": 0.72}, "structure": {"cell": {"a": 10.541}, "sites": [["Ag", "12e", 0.1941, 0, 0], ["Sn", "8c", 0.2064, 0.2064, 0.2064], ["Ge", "12d", 0.25, 0.5, 0], ["P", "24g", 0.1253, 0.1253, 0.6341]], "relaxed_in": "r²SCAN", "starting_structure": "a measured one from the Crystallography Open Database"}, "ground_state": {"method": "r²SCAN", "program": "dft", "energy_above_hull_meV_per_atom": 0, "magnetic_order": "none"}, "notes_on_the_results": {"notes": ["The remaining notes are on the crystal's structure and ground state.", "In r²SCAN, a gap as narrow as this crystal's is often half the real one, or less."]}, "run_times": {"this_property": ["r²SCAN relaxation in a fixed cell for the elastic constants, 3 runs (28 atoms, 5×5×5 k-mesh): from 25 s (4 steps) to 92 s (5 steps) on 16 vCPUs (AMD EPYC), summing to 3.3 min."]}}